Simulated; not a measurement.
{"formula": "SrPd2F8", "space_group": "C2/m", "property": "orbital make-up of the electronic states", "method": {"name": "r²SCAN, with Löwdin's projections of the states", "program": "our DFT code", "known_error": "In our tests on 61 crystals, our DFT code and VASP agreed within 0.05 eV on a centre and 1 point on a share nine times in ten, but another choice of orbitals often changes a share by 10 to 60% of itself, and typically moves a centre by 0.1 eV, or by 0.3 for an early metal's d and 0.7 for a metal's p."}, "notes": ["Our DFT code projects the states on free atoms' orbitals, made orthogonal by Löwdin's method, and our own script averages over energy, so counts and shares are approximate.", "A shell's centre is the mean energy of the middle 80% of its filled states, over all its element's atoms, and its marks are the means around their 10% and 90% points. Its count includes its share of the bonds, so a formally empty shell has one too.", "What a shell has below the lowest energy that is counted, as in the 2s bands of N, O and F, is left out, so its count can be short.", "Energies are from the valence-band top, and states are counted down to −12 eV. A shell may have gaps between its marks, so its centre is a mean and needn't be a level. Weight in a distant band can pull a mark far out, and the centre too.", "The shares of the highest filled and the lowest empty state are means over any states that are degenerate with them. Those within 0.3 eV can differ, since a flatter band nearby can outweigh that state.", "The rest of the states lies in shells that aren't named, such as most elements' outer s, or in no orbital, as between the atoms. Most metals' empty p shells aren't projected on, so their neighbours' counts and shares take in part of that weight.", "The empty d shell of Sr is projected on for the shares, and not for the counts.", "The d shell of Sr is wide enough to take in part of the neighbours' states, so its weight in the filled states can be too high.", "The remaining notes are on the crystal's structure and ground state.", "r²SCAN can choose the wrong magnetic order, or give one to a crystal that really has none."], "caution": "The crystal's structure or ground state is in some doubt; see the notes after the results.", "values": {"filled_shells": {"Pd 4d": {"electrons_per_atom": 7.9, "centre_eV": -2.44, "lower_mark_eV": -5.5, "upper_mark_eV": -0.2}, "F 2p": {"electrons_per_atom": 5.6, "centre_eV": -3.01, "lower_mark_eV": -5.3, "upper_mark_eV": -0.8}}, "shares_within_0.3_eV_of_the_valence_band_top_percent": {"Pd 4d": 51, "F 2p": 46, "Sr 4d": 1, "the rest": 2}, "shares_within_0.3_eV_of_the_conduction_band_bottom_percent": {"Pd 4d": 67, "F 2p": 28, "the rest": 5}, "shares_of_the_highest_filled_state_percent": {"Pd 4d": 54, "F 2p": 42, "the rest": 4}, "shares_of_the_lowest_empty_state_percent": {"Pd 4d": 69, "F 2p": 25, "the rest": 6}}, "structure": {"cell": {"a": 9.781, "b": 7.66, "c": 4.47, "beta": 97.59}, "sites": [["Sr", "2a", 0, 0, 0], ["Pd", "4i", 0.3818, 0, 0.7285], ["F", "4i", 0.1836, 0, 0.696], ["F", "4i", 0.4097, 0, 0.2351], ["F", "8j", 0.1159, 0.2487, 0.2634]], "relaxed_in": "r²SCAN", "starting_structure": "a calculated one from the Alexandria database"}, "ground_state": {"method": "r²SCAN", "program": "our DFT code", "energy_above_hull_meV_per_atom": 89, "magnetic_order": "antiferromagnetic"}, "notes_on_the_results": {"notes": ["The remaining notes are on the crystal's structure and ground state.", "Without a U, the gap in r²SCAN of a compound with moments on an open d shell can be several times too narrow."]}, "run_times": {"this_property": ["Our DFT code, r²SCAN single point with density of states, 2 runs (22 atoms, 4×4×4 k-mesh, 576-point k-mesh for the density of states, spin-polarised): 89 to 97 s each on 16 vCPUs (AMD EPYC).", "Of these, the runs added for the analysis of the shells (methods run: r²SCAN) used 24 vCPU-minutes.", "Of these, the runs added for the analysis of the band edges (methods run: r²SCAN) used 26 vCPU-minutes.", "A calculation may also rest on runs that weren't added for it."]}}